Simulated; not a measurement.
{"formula": "TiRh5Si", "space_group": "P4/mmm", "property": "Bader charges", "method": {"name": "r²SCAN, with Bader's analysis of the density", "program": "our DFT code", "known_error": "In our tests on over 100 crystals, our DFT code's and VASP's mean charges of an element differed by 0.01 e in the median, and by about 0.3 e at most, in perchlorates, where our DFT code's match a calculation with all the electrons."}, "notes": ["Sites are numbered by element in the order of the structure's list, and are given only where an element's atoms differ by 0.05 e or more.", "A Bader charge is not an oxidation state: in a salt it's usually smaller, and in an alloy it also counts how the atoms share the space.", "Our own script averages the atoms' charges, and gives any maximum of the density on a bond between two like atoms of a non-metal or metalloid to those atoms.", "Electrons between the atoms, as in an electride, count as an atom's unless the density has a maximum there."], "structure": {"cell": {"a": 3.926, "c": 6.45}, "sites": [["Ti", "1a", 0, 0, 0], ["Rh", "1c", 0.5, 0.5, 0], ["Rh", "4i", 0, 0.5, 0.2853], ["Si", "1d", 0.5, 0.5, 0.5]], "relaxed_in": "r²SCAN", "starting_structure": "a calculated one from the Alexandria database"}, "values": {"mean_charges_e": {"Ti": 1.56, "Rh": -0.51, "Si": 0.98}, "charges_of_unlike_sites_e": {"Rh1": -0.43, "Rh2": -0.53}, "mean_basin_volumes_Å3": {"Ti": 9.0, "Rh": 16.3, "Si": 9.1}}, "ground_state": {"method": "r²SCAN", "program": "our DFT code", "energy_above_hull_meV_per_atom": 70, "magnetic_order": "none"}, "run_times": {"this_property": ["Our DFT code, r²SCAN single point with Bader charges (7 atoms, 968 k-points): 51 s on 4 vCPUs (Intel Xeon)."]}}